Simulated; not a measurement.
{"formula": "Cu13MnSn3S16", "space_group": "P-43n", "property": "band gap", "method": {"name": "HSE06, without phonons or spin–orbit coupling", "program": "dft", "known_error": "In our tests HSE06 left no gap in two magnets that are measured to have one of about 1 eV or more."}, "notes": ["The calculation keeps the crystal's symmetry, so it could miss a gap that needs orbitals or charges to order, or atoms to pair.", "The remaining notes are on the crystal's structure and ground state.", "r²SCAN can give a metal moments that are too large, or that the real one lacks, and can choose the wrong order."], "structure": {"cell": {"a": 10.699}, "sites": [["Cu", "6c", 0.25, 0.5, 0], ["Cu", "8e", 0.2486, 0.2486, 0.2486], ["Cu", "12f", 0.2531, 0, 0], ["Mn", "2a", 0, 0, 0], ["Sn", "6d", 0.25, 0, 0.5], ["S", "8e", 0.1234, 0.1234, 0.1234], ["S", "24i", 0.1197, 0.1328, 0.6308]], "relaxed_in": "r²SCAN", "starting_structure": "a guess, made by putting other elements into another crystal's structure, and relaxing or resizing it with learned potentials"}, "values": {"band_gap_eV": 0.0}, "ground_state": {"method": "r²SCAN", "program": "dft", "energy_above_hull_meV_per_atom": 0, "band_gap_eV": 0.0, "band_gap_with_spin_orbit_eV": 0.0, "magnetic_order": "antiferromagnetic"}, "run_times": {"this_property": ["HSE06 single point with band energies, 2 runs (66 atoms, 4 k-points, bands at 3 k-points, spin-polarised): 5.6 to 7.8 min each on 32 vCPUs (Intel Xeon).", "PBEsol+U single point, 2 runs (66 atoms, 4 k-points, spin-polarised): 44 s each on 4 vCPUs (Intel Xeon).", "PBEsol+U search for the lowest filling of the orbitals (66 atoms, 4 k-points, spin-polarised, light settings): 3.1 min on 4 vCPUs (Intel Xeon).", "Together these used 7.4 vCPU-hours."]}}